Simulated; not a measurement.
{"formula": "Hg2PBrCl", "space_group": "C2/m", "property": "point defect", "of": {"defect": "Se on Cl's site"}, "method": {"name": "HSE06 supercell at one k-point, with the atoms held where r²SCAN+rVV10 left them after a search in PBEsol, and corrected for its size", "program": "VASP 6.6.1, with our DFT code for the band gap and the permittivities, and pydefect 0.10.1 for the correction"}, "notes": ["Charges from +3 to −1 were calculated, in a supercell of 50 atoms whose images lie 11.2 Å apart. There, at one mean-value k-point, away from Γ, VASP relaxed 17 defect structures with PBEsol, and then, with r²SCAN+rVV10, the best at each charge that the defect held. A relaxation stops, often at its first step in the second functional, once it is predicted to gain under 4 meV more in the first or 8 meV in the second, and that gain is counted. One that runs out of steps may have up to 50 meV left. The size correction (after Kumagai and Oba) uses a static permittivity of 17 to 27 by axis.", "Only the nearest neighbours are listed, so longer bonds may be left out.", "The remaining notes are on the crystal's structure and ground state.", "The gap in r²SCAN+rVV10 is typically 20 to 30% too narrow, by our tests."], "structure": {"cell": {"a": 8.857, "b": 8.064, "c": 7.735, "beta": 117.53}, "sites": [["Hg", "4e", 0.25, 0.25, 0], ["Hg", "4i", 0.2227, 0, 0.4266], ["P", "4i", 0.139, 0, 0.081], ["Br", "4h", 0, 0.2293, 0.5], ["Cl", "4i", 0.391, 0, 0.7826]], "relaxed_in": "r²SCAN+rVV10", "starting_structure": "a calculated one, made by putting other elements into a structure from the Materials Project or the Crystallography Open Database and relaxing it with the learned potential PET-OMat"}, "values": {"host_band_gap_eV": 2.13, "stable_charges": [3, 1, -1], "transition_levels": [{"charges": "+3/+1", "above_valence_band_eV": 0.39, "below_conduction_band_eV": 1.74}, {"charges": "+1/-1", "above_valence_band_eV": 0.93, "below_conduction_band_eV": 1.2}]}, "ground_state": {"method": "r²SCAN+rVV10", "program": "our DFT code", "energy_above_hull_meV_per_atom": 0, "magnetic_order": "none"}, "notes_on_the_results": {"notes": ["VASP then ran HSE06 on six of the defect's structures and on the perfect cell, with the atoms held. Those are the states that were stable in r²SCAN or might become so, and the hybrid hasn't tested any other charge. The valence-band top is the perfect cell's highest level, moved by r²SCAN's step from its k-point to the true top, and the gap of 2.1 eV is HSE06's by our DFT code. These values leave out spin–orbit coupling, which narrows the ground state's gap by 0.04 eV.", "As the Fermi level rises through the gap, the defect's charge goes from +3 to +1, then −1. (+3/+1) lies 0.39 eV above the valence-band top and 1.74 eV below the conduction-band bottom. It takes more than one electron at once (negative U), and there the charge +2 lies 0.11 eV higher. (+1/−1) lies 0.93 eV above the valence-band top and 1.20 eV below the conduction-band bottom. It takes more than one electron at once (negative U), and there the charge 0 lies 0.28 eV higher.", "Counting from the valence-band top, the study from r²SCAN+rVV10's energies, in the same gap, has (+3/+1) at 0.33 eV; (+1/−1) at 0.80 eV.", "At a charge of −1, it has 3 Hg at 2.50 to 3.00 Å and 1 Cl at 2.95 Å, where Cl had 1 Hg at 2.45 Å and 1 Cl at 3.01 Å. At a charge of +1, it has 1 Cl at 2.42 Å, 1 Hg at 2.60 Å and 1 Br at 2.67 Å, where Cl had 1 Hg at 2.45 Å, and lies 1.1 Å off the site, and one Cl atom has moved 1.2 Å towards the defect's site. At a charge of +3, it has 2 Br at 2.38 to 2.58 Å and 1 Cl at 2.43 Å, where Cl had 1 Hg at 2.45 Å (of which 1 Hg is now 2.94 Å away), and lies 1.1 Å off the site, and one Cl atom has moved 1.3 Å towards the defect's site."], "on_the_method": {"known_error": "Only two deep acceptors' levels were checked, which were 0.06 and 0.13 eV deeper than measured."}}, "run_times": {"this_property": ["Our DFT code, r²SCAN single point, 2 runs (10 atoms): 13 s (45 k-points) and 25 s (175 k-points) on 4 vCPUs (Intel Xeon).", "Our DFT code, r²SCAN single point with band energies (10 atoms, 45 k-points, bands at 104 k-points): 10 s on 16 vCPUs (Intel Xeon).", "Our DFT code, r²SCAN single point with band energies, 3 runs (10 atoms): from 11 s (45 k-points, bands at 11 k-points) to 18 s (45 k-points, bands at 31 k-points) on 4 vCPUs (Intel Xeon), summing to 44 s.", "Our DFT code, HSE06 single point with band energies (10 atoms, 45 k-points, bands at 6 k-points): 82 s on 16 vCPUs (Intel Xeon).", "Our DFT code, r²SCAN DFPT Γ-point phonons, permittivity and Born charges with their ground state (10 atoms, 60 k-points, further k-points of its own for the field's response): 1.7 min on 16 vCPUs (Intel Xeon).", "Our DFT code, r²SCAN DFPT Γ-point phonons with their ground state (10 atoms, 245 k-points): 94 s on 16 vCPUs (Intel Xeon).", "pydefect, finite-size charge corrections, 46 runs: 2 to 5 s each on 4 vCPUs, summing to 1.7 min.", "Its runs, timed or not, include those on the perfect crystal, and the semilocal search for the defect's structures."]}}